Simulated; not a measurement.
{"formula": "Bi4Cu4S9", "space_group": "Pnma", "property": "point defect", "of": {"defect": "Bi vacancy", "site": ["Bi", "4c", 0.4097, 0.25, 0.896]}, "method": {"name": "HSE06 supercell at one k-point, with the atoms held where r²SCAN left them after a search in PBEsol, and corrected for its size", "program": "VASP 6.6.1, with our DFT code for the band gap and the permittivities, and pydefect 0.10.1 for the correction"}, "notes": ["Each charge's spin was chosen at a k-point that splits degenerate levels, and in PBEsol unless another came close there, so a higher one may be the true one.", "The remaining notes are on the crystal's structure and ground state.", "The ground state's band edges weren't searched for again with spin–orbit coupling, so its gap with that may be too wide. The ground state's two gaps alone don't show whether spin–orbit coupling has inverted the bands.", "r²SCAN puts Cu's and Ag's filled d levels too high, so such a compound's gap is typically 0.6 to 1.1 eV too narrow, and can close.", "With spin–orbit coupling a gap in r²SCAN is usually too narrow, unless the bands are inverted, so it needn't be nearer the real one than the gap without."], "caution": "Some of these results are doubtful; see the notes after them.", "values": {"host_band_gap_eV": 1.55, "stable_charges": [0, -1, -2, -3], "further_charges_may_be_stable": true, "transition_levels": [{"charges": "0/-1", "above_valence_band_eV": null, "below_conduction_band_eV": null}, {"charges": "-1/-2", "above_valence_band_eV": null, "below_conduction_band_eV": null}, {"charges": "-2/-3", "above_valence_band_eV": null, "below_conduction_band_eV": null}]}, "structure": {"cell": {"a": 31.896, "b": 3.924, "c": 11.616}, "sites": [["Bi", "4c", 0.0275, 0.25, 0.1302], ["Bi", "4c", 0.2205, 0.25, 0.8524], ["Bi", "4c", 0.3918, 0.25, 0.2644], ["Bi", "4c", 0.4097, 0.25, 0.896], ["Cu", "4c", 0.0153, 0.25, 0.5816], ["Cu", "4c", 0.1362, 0.25, 0.1122], ["Cu", "4c", 0.1947, 0.25, 0.5657], ["Cu", "4c", 0.3053, 0.25, 0.6575], ["S", "4c", 0.0203, 0.25, 0.3691], ["S", "4c", 0.0303, 0.25, 0.8842], ["S", "4c", 0.0857, 0.25, 0.6089], ["S", "4c", 0.1435, 0.25, 0.9195], ["S", "4c", 0.154, 0.25, 0.4027], ["S", "4c", 0.1899, 0.25, 0.2473], ["S", "4c", 0.2628, 0.25, 0.5068], ["S", "4c", 0.3165, 0.25, 0.1733], ["S", "4c", 0.4023, 0.25, 0.6683]], "relaxed_in": "r²SCAN", "starting_structure": "a measured one from the Crystallography Open Database"}, "ground_state": {"method": "r²SCAN", "program": "our DFT code", "energy_above_hull_meV_per_atom": 17, "magnetic_order": "none"}, "notes_on_the_results": {"notes": ["Charges from +3 to −3 were calculated, in a supercell of 204 atoms whose images lie 11.6 Å apart. There, at one mean-value k-point, away from Γ, VASP relaxed 22 defect structures with PBEsol, and then, with r²SCAN, the best at each charge that the defect held. A relaxation stops, often at its first step in the second functional, once it is predicted to gain under 4 meV more in the first or 8 meV in the second, and that gain is counted. One that runs out of steps may have up to 50 meV left. The size correction (after Kumagai and Oba) uses a static permittivity of 22 to 103 by axis. Of three sites it is on the one that is lowest at a charge of +1, by 0.54 and 0.72 eV in PBEsol. Its other charges were started only there, and on another site its levels may differ. Of the four sites that Bi has, only three were calculated.", "VASP then ran HSE06 on five of the defect's structures and on the perfect cell, with the atoms held. Those are the states that were stable in r²SCAN or might become so, and the hybrid hasn't tested any other charge. The valence-band top is the perfect cell's highest level, moved by r²SCAN's step from its k-point to the true top, and the gap of 1.5 eV is HSE06's by our DFT code. These values leave out spin–orbit coupling, which narrows the ground state's gap by 0.48 eV.", "A carrier is widely spread in the hybrid. In so small a cell its exchange with itself and the size correction then make its level too deep, so that isn't settled. In our tests such acceptors came out 0.15 to 0.35 eV deeper than measured.", "As the Fermi level rises through the gap, the defect's charge goes from 0 to −1, then −2, then −3. (0/−1) isn't settled, and came out 0.03 eV above the valence-band top and 1.52 eV below the conduction-band bottom. (−1/−2) isn't settled, and came out 0.23 eV above the valence-band top and 1.32 eV below the conduction-band bottom. (−2/−3) isn't settled, and came out 0.23 eV above the valence-band top and 1.32 eV below the conduction-band bottom. No positive state was found to be stable in the gap (though the crossing (+1/0) lies only 0.24 eV inside the valence band).", "Counting from the valence-band top, the study from r²SCAN's energies, in the same gap, has (0/−1) not settled; (−1/−2) not settled; (−2/−3) not settled. Not all of that study's levels are settled.", "At a charge of 0, with one unpaired electron and 64% of the atoms' spin on three Cu and three S, its 7 nearest S (at first 2.66 to 3.16 Å away) move by up to 0.1 Å outwards and 0.1 Å inwards. At a charge of −1, with two unpaired electrons, its 7 nearest S (at first 2.66 to 3.16 Å away) move by up to 0.1 Å outwards and 0.1 Å inwards. At a charge of −2, with one unpaired electron, its 7 nearest S (at first 2.66 to 3.16 Å away) move by up to 0.1 Å outwards and 0.1 Å inwards. At a charge of −3, its 7 nearest S (at first 2.66 to 3.16 Å away) move by up to 0.1 Å outwards and 0.2 Å inwards.", "At a charge of 0, −1 and −2 a carrier has a wide orbital, which in so small a cell gains up to 0.03 eV too much by exchange with itself, so it may be bound that much less. At a charge of −2 the structure wasn't relaxed in the hybrid, and may spread the hole too far in so polar a crystal, so its level may be deeper.", "Not every starting structure settled in the search for a distortion that traps a hole at a charge of −3, so a lower state at a charge of −2 may have been missed.", "The study in r²SCAN has these doubts, which the hybrid hasn't tested. Two or more of the vacancy's holes can bond the anions around it in many ways, and the search began from few of those. In our tests on cations' vacancies a wider one lowered some states by over 1 eV, and changed the stable charges of 25 of 38, mostly by adding a positive one low in the gap. So at the charges that hold that many holes the energy may be too high, and a stable charge or a level may be missing or wrong.", "In r²SCAN another spin lay about as low at a charge of −1. The hybrid wasn't run with that spin, so such a charge may be more stable than it seems here.", "The remaining notes are on the crystal's structure and ground state.", "Learned potentials relaxed some other structures of this formula and put them higher, and DFT didn't calculate them, so one may still be lower."], "on_the_method": {"known_error": "This sort of defect wasn't checked systematically, but donors' levels deeper than 0.1 eV were 0.3 eV from measured ones on average, and anion vacancies' 0.5 eV."}}, "run_times": {"this_property": ["Our DFT code, r²SCAN single point (68 atoms, 10 k-points): 23 s on 16 vCPUs (AMD EPYC).", "Our DFT code, HSE06 single point with band energies (68 atoms, 6 k-points, bands at 3 k-points): 16 min on 32 vCPUs (Intel Xeon).", "Our DFT code, r²SCAN single point with band energies (68 atoms, 16 k-points, bands at 4 k-points): 26 s on 16 vCPUs (AMD EPYC).", "Our DFT code, r²SCAN DFPT Γ-point phonons, permittivity and Born charges with their ground state (68 atoms, 20 k-points, 88-point k-mesh for the density and further k-points of its own for the field's response): 23 min on 32 vCPUs (AMD EPYC).", "pydefect, finite-size charge corrections, 44 runs: 3 to 10 s each on 4 vCPUs, summing to 4.0 min.", "Its runs, timed or not, include those on the perfect crystal, and the semilocal search for the defect's structures."]}}